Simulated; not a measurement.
{"formula": "BaTm2CuO5", "space_group": "Pnma", "property": "a calculation that gave no result", "of": "the electronic and static permittivities, Born charges and optical vibrations at Γ", "method": {"name": "the dielectric response, starting from the crystal as relaxed in r²SCAN0", "program": "Our DFT code and perhaps 0.2.0", "in_general": "Perturbation theory gives the electronic permittivity and, except in most magnets, the Born charges. Where it can't take the ground state's functional, another stands in. Harmonic vibrations give the ions' part. Against measurements, r²SCAN's electronic permittivity was typically 5% off (HSE06's 2%), at worst 31% high or 66% low, and the top frequency 3%. Across 120 crystals, r²SCAN's static permittivity was typically 4% off below 20, and 21% above. Our DFT code gives the electrons' response and force constants. A repeat uses VASP. Our own scripts take slopes where runs give only forces or Berry phases, impose symmetry and sum rules, find the modes, and apply Gonze and Lee's formulas.", "caveats": ["Our PAW files hold the 4f electrons of Tm in the core, as those of a trivalent ion, so its 4f moments and levels are left out unless a method treats that shell by name."]}, "notes": ["Its times may leave out other runs that it had begun."], "structure": {"cell": {"a": 11.959, "b": 5.57, "c": 7.004}, "sites": [["Ba", "4c", 0.096, 0.25, 0.0708], ["Tm", "4c", 0.2117, 0.25, 0.6176], ["Tm", "4c", 0.4261, 0.25, 0.8976], ["Cu", "4c", 0.34, 0.25, 0.2871], ["O", "4c", 0.3982, 0.25, 0.5845], ["O", "8d", 0.0679, 0.5051, 0.6632], ["O", "8d", 0.2276, 0.0031, 0.359]], "relaxed_in": "r²SCAN0", "starting_structure": "a calculated one from the Materials Project"}, "notes_on_the_results": {"notes": ["It was stopped before it finished."]}, "run_times": {"this_calculation": ["Our DFT code, r²SCAN single point, 2 runs (72 atoms, spin-polarised): 28 s (12 k-points) and 64 s (48 k-points) on 16 vCPUs.", "Our DFT code, r²SCAN relaxation (72 atoms, 12 k-points, spin-polarised, 6 steps): 51 s on 16 vCPUs (Intel Xeon).", "Our DFT code, r²SCAN single point with band energies, 3 runs (72 atoms, 48 k-points, spin-polarised): from 2.3 min (bands at 54 k-points) to 3.7 min (bands at 24 k-points) on 16 vCPUs, summing to 8.4 min.", "Our DFT code, r²SCAN finite-difference Γ-point phonons with their ground state, unfinished (72 atoms, 16 k-points, spin-polarised): 5.3 h on 16 vCPUs (AMD EPYC).", "Together these used 88 vCPU-hours."]}}